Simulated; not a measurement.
{"material": "amorphous SiO₂/largely crystalline HfO₂ with an oxide layer of 75% B and 25% Li", "family": "dipole layers between amorphous silica and largely crystalline hafnia", "design": {"dopant": "Li", "codopant": "B", "share": 75}, "added_cations_1e14_per_cm2": {"B": 5.44, "Li": 1.81}, "method": "Learned potentials made this structure. NEP89 quenched the two films, and PET-MAD relaxed them, and then, with every mass set to 25 u, melted the middle of the stack at 5000 K, held it at 3200 K for 4.5 ps, cooled it to 1400 K in 9 ps and then to 100 K, and relaxed it. r²SCAN at 500 eV (PAW, Γ point, dipole correction) then relaxed it for up to 12 steps, towards 0.12 eV/Å. Atoms tagged 0 stayed where the potentials put them, and those tagged 2 moved as one body. The undoped stacks' and crystalline oxides' values were calculated beforehand in the DFT code, with the same PAW files. A threshold shift is the vacuum step of a blank, which is the same stack with a layer of HfO₂, less this stack's.", "check_against_measurements": "This method missed its check: for six elements, differences between mean shifts were 0.32 V off, where 0.25 was allowed and predicting no change gives 0.44. That supports a large change's direction, and not its size. The other quantities are unchecked. No measured shift was compared for B. No measured shift was compared for Li.", "limits": "There is no silicon channel, gate metal or fixed charge, and the layer was put at the interface by hand. The potentials have no explicit long-range electrostatics. PET-MAD's energies favour large dipoles more than r²SCAN's do, so it probably exaggerates differences between layers. The slab's free faces can set its gap. The melt's height is fixed by an assumed volume for each oxide, which the added thickness mostly repeats.", "note": "This is one small glass. Its step scatters from glass to glass by 0.6 to 1.2 V, depending on the layer, so only the mean of many is a prediction. A state's shares are as the DFT code divides it among the atoms, and another division would give other shares.", "zero_of_the_shifts": "The blank only adds HfO₂ to HfO₂, which should shift nothing, yet its vacuum step lies 0.26 ± 0.05 V from that of the stack with no layer, for an unknown cause. So the zero of these shifts is unsure by about that much, and those from the blank were mostly more negative than the measured ones.", "threshold_shift_of_all_cells_V": {"mean": -0.619, "standard_error": 0.096, "cells": 128, "mean_from_the_stack_with_no_layer": -0.355}, "r2SCAN": {"vacuum_step_hafnia_less_silica_eV": -1.348, "slab_gap_eV": 3.489, "highest_filled_state_shares": {"O": 0.96, "Si": 0.04, "Hf": 0.0, "Li": 0.0, "B": 0.0}, "lowest_empty_state_shares": {"O": 0.4, "Si": 0.0, "Hf": 0.59, "Li": 0.0, "B": 0.0}, "threshold_shift_V": 0.614, "largest_force_left_eV_per_angstrom": 0.316, "dopants": {"B": {"effective_coordination_number": 2.95, "oxygen_bond_angstrom": 1.371, "share_of_its_oxygens_on_Si": 0.35, "share_of_its_oxygens_on_Hf": 0.65}, "Li": {"effective_coordination_number": 2.14, "oxygen_bond_angstrom": 1.93, "share_of_its_oxygens_on_Si": 0.67, "share_of_its_oxygens_on_Hf": 0.33}}, "Si_O_Si_bridges": 45, "oxygens_on_one_Si": 7, "O_O_bonds": 0}, "structure_from_the_learned_potentials": {"cell_angstrom": [10.5, 10.5, 28.0], "elements": "O O Si O O O O O O O Si O O O Si Si O O Si Si O O Si Si O O Si O Si Si O Si Si Si Si Si O Si Si O Si O Si O O O O O Si O O O O O O Si O O O O O O O Si O O Si O O O O O O Hf Hf Hf O O O Hf O O O O O Hf O O O Hf Hf Hf O O O Hf O O O O O Hf O O O O O O O Hf O O O O Hf O Hf O O Hf Hf O O O Hf O O O O O Hf O Hf Hf Hf Hf O Hf O O O Hf O Hf O Li B O O O B B O O O O B O B O Li B", "tags": "101000101101001011110110100000111000111111111010111100001000001000010111221122212111221111121222212112122121221211111212211122222221111211122221111111111111111111", "positions_angstrom": [[8.35, 8.961, 9.831], [10.096, 2.97, 5.949], [0.958, 9.639, 11.13], [10.276, 7.886, 8.072], [8.275, 9.634, 7.429], [0.673, 5.413, 7.191], [0.418, 4.355, 10.687], [6.567, 9.819, 5.284], [1.119, 6.343, 9.617], [0.766, 0.556, 11.939], [7.968, 6.648, 6.298], [6.114, 5.624, 13.104], [10.433, 0.871, 7.494], [6.603, 4.826, 8.29], [6.196, 6.683, 11.876], [10.237, 1.318, 5.939], [4.118, 2.616, 17.124], [0.208, 9.26, 16.916], [6.43, 10.496, 13.039], [1.876, 5.245, 10.714], [8.426, 7.992, 5.442], [3.866, 1.822, 10.845], [5.523, 1.68, 10.695], [3.906, 7.888, 7.848], [3.078, 6.404, 10.967], [9.047, 0.356, 5.315], [1.273, 0.52, 8.325], [5.052, 3.951, 6.469], [8.095, 9.594, 5.816], [8.754, 8.41, 8.381], [6.096, 3.204, 10.478], [3.606, 7.882, 10.89], [3.158, 2.616, 9.621], [2.573, 0.771, 5.785], [4.541, 2.48, 6.919], [5.128, 10.182, 5.949], [2.409, 8.941, 11.479], [10.223, 1.793, 12.174], [8.494, 8.651, 11.446], [7.74, 7.278, 11.828], [6.724, 4.554, 9.888], [5.016, 7.842, 11.799], [1.407, 4.061, 13.618], [2.815, 4.142, 9.892], [2.018, 4.885, 12.415], [2.347, 10.496, 7.22], [6.139, 0.625, 9.725], [4.578, 6.407, 7.699], [9.641, 3.739, 10.004], [9.551, 2.239, 10.75], [5.999, 5.838, 10.53], [8.287, 4.56, 10.327], [7.896, 7.128, 7.867], [5.435, 1.147, 6.631], [3.135, 2.264, 6.123], [9.962, 4.317, 6.911], [7.617, 9.719, 12.293], [4.354, 2.448, 8.526], [2.32, 7.533, 7.609], [6.473, 6.124, 5.941], [8.878, 5.3, 6.188], [1.109, 0.936, 5.104], [4.011, 8.407, 9.39], [0.96, 6.769, 8.085], [9.624, 3.639, 8.358], [4.681, 8.892, 6.834], [5.628, 5.337, 7.092], [1.828, 1.849, 9.057], [3.78, 10.468, 5.025], [10.122, 8.764, 11.619], [0.386, 2.937, 13.07], [0.914, 9.966, 9.522], [5.834, 5.782, 20.964], [7.088, 2.28, 22.546], [8.517, 3.952, 16.575], [5.936, 1.913, 18.779], [8.557, 5.785, 21.151], [5.834, 2.281, 20.963], [5.796, 0.532, 22.92], [0.567, 5.674, 18.751], [5.795, 7.537, 22.92], [7.346, 7.678, 19.419], [9.992, 0.483, 19.326], [6.181, 7.788, 14.646], [0.542, 4.033, 22.912], [9.673, 7.533, 21.438], [0.02, 7.57, 19.156], [8.916, 8.106, 15.955], [1.786, 3.868, 18.685], [3.396, 0.549, 17.339], [0.776, 9.508, 18.776], [7.09, 9.279, 22.546], [2.374, 6.189, 17.763], [3.309, 2.284, 21.16], [5.837, 9.278, 20.962], [9.671, 4.033, 21.438], [0.542, 0.532, 22.913], [4.881, 5.777, 17.247], [8.558, 9.282, 21.152], [4.544, 0.477, 19.288], [8.076, 2.698, 14.964], [4.421, 7.536, 21.45], [2.766, 9.163, 17.937], [8.238, 7.531, 22.968], [2.983, 4.033, 22.972], [5.481, 0.598, 16.969], [5.795, 4.035, 22.921], [4.015, 8.519, 15.432], [8.236, 4.033, 22.964], [1.833, 9.282, 22.545], [6.879, 2.967, 17.308], [0.541, 7.533, 22.913], [5.173, 9.691, 13.727], [4.633, 7.56, 19.288], [3.556, 4.35, 17.877], [5.912, 1.262, 12.246], [0.312, 2.322, 18.779], [0.584, 5.777, 20.956], [5.976, 8.104, 17.279], [1.835, 5.781, 22.544], [7.09, 5.783, 22.545], [9.798, 4.141, 19.324], [7.235, 0.507, 19.068], [9.83, 2.623, 17.121], [9.672, 0.534, 21.44], [3.306, 9.285, 21.16], [2.982, 0.534, 22.975], [3.307, 5.784, 21.158], [0.581, 2.281, 20.958], [8.238, 0.532, 22.967], [4.422, 0.534, 21.451], [0.606, 7.271, 15.626], [7.322, 7.072, 16.09], [3.836, 7.584, 17.285], [6.292, 9.283, 18.964], [4.423, 4.035, 21.448], [10.194, 5.418, 16.807], [5.876, 2.183, 15.566], [2.44, 0.977, 15.588], [0.583, 9.278, 20.958], [8.554, 2.282, 21.151], [1.835, 2.282, 22.544], [2.981, 7.533, 22.973], [6.192, 6.141, 18.929], [1.814, 0.977, 18.46], [3.384, 10.292, 14.145], [5.128, 8.616, 14.624], [4.279, 1.736, 14.451], [7.094, 0.738, 14.407], [2.42, 3.234, 14.62], [8.195, 1.615, 14.167], [6.477, 4.988, 14.248], [5.726, 4.02, 14.807], [9.03, 1.287, 13.181], [7.648, 5.374, 14.969], [4.894, 4.08, 19.314], [3.012, 2.026, 14.873], [7.61, 5.606, 17.59], [10.254, 8.235, 16.179], [0.628, 5.07, 14.66], [7.653, 0.324, 8.994], [0.332, 5.924, 15.66]]}, "structure_after_r2SCAN": {"cell_angstrom": [10.5, 10.5, 28.0], "elements": "O O Si O O O O O O O Si O O O Si Si O O Si Si O O Si Si O O Si O Si Si O Si Si Si Si Si O Si Si O Si O Si O O O O O Si O O O O O O Si O O O O O O O Si O O Si O O O O O O Hf Hf Hf O O O Hf O O O O O Hf O O O Hf Hf Hf O O O Hf O O O O O Hf O O O O O O O Hf O O O O Hf O Hf O O Hf Hf O O O Hf O O O O O Hf O Hf Hf Hf Hf O Hf O O O Hf O Hf O Li B O O O B B O O O O B O B O Li B", "tags": "101000101101001011110110100000111000111111111010111100001000001000010111221122212111221111121222212112122121221211111212211122222221111211122221111111111111111111", "positions_angstrom": [[8.376, 8.997, 9.821], [10.096, 2.97, 5.949], [1.023, 9.725, 11.124], [10.276, 7.886, 8.072], [8.275, 9.634, 7.429], [0.673, 5.413, 7.191], [0.439, 4.458, 10.655], [6.567, 9.819, 5.284], [1.124, 6.436, 9.632], [1.025, 0.66, 11.944], [7.968, 6.648, 6.298], [5.956, 5.81, 12.795], [10.433, 0.871, 7.494], [6.603, 4.826, 8.29], [6.247, 6.998, 11.747], [10.237, 1.318, 5.939], [4.132, 2.968, 16.707], [0.032, 9.777, 16.302], [6.595, 10.865, 12.913], [1.935, 5.346, 10.639], [8.426, 7.992, 5.442], [3.982, 1.906, 10.903], [5.649, 2.139, 10.781], [3.906, 7.888, 7.848], [3.251, 6.449, 10.707], [9.047, 0.356, 5.315], [1.273, 0.52, 8.325], [5.052, 3.951, 6.469], [8.095, 9.594, 5.816], [8.754, 8.41, 8.381], [5.815, 3.743, 10.607], [3.633, 7.972, 10.779], [3.19, 2.614, 9.643], [2.573, 0.771, 5.785], [4.541, 2.48, 6.919], [5.128, 10.182, 5.949], [2.437, 8.966, 11.421], [10.494, 1.916, 12.216], [8.554, 8.871, 11.444], [7.768, 7.588, 12.0], [6.767, 4.81, 9.887], [5.028, 8.083, 11.658], [1.393, 4.463, 13.536], [2.798, 4.131, 9.901], [2.033, 5.243, 12.322], [2.347, 10.496, 7.22], [6.464, 1.214, 9.828], [4.578, 6.407, 7.699], [9.685, 3.759, 10.008], [9.726, 2.296, 10.827], [6.352, 6.304, 10.309], [8.285, 4.499, 10.355], [7.896, 7.128, 7.867], [5.435, 1.147, 6.631], [3.135, 2.264, 6.123], [9.962, 4.317, 6.911], [7.705, 10.092, 12.079], [4.354, 2.448, 8.526], [2.32, 7.533, 7.609], [6.473, 6.124, 5.941], [8.878, 5.3, 6.188], [1.109, 0.936, 5.104], [4.024, 8.567, 9.31], [0.96, 6.769, 8.085], [9.624, 3.639, 8.358], [4.681, 8.892, 6.834], [5.628, 5.337, 7.092], [1.877, 1.803, 9.114], [3.78, 10.468, 5.025], [10.162, 8.96, 11.667], [0.805, 3.045, 13.027], [0.888, 9.981, 9.519], [5.614, 6.367, 20.382], [6.869, 2.865, 21.964], [8.352, 4.431, 16.116], [5.654, 2.529, 18.289], [8.338, 6.37, 20.569], [5.615, 2.866, 20.381], [5.577, 1.117, 22.338], [0.396, 6.222, 18.194], [5.576, 8.122, 22.338], [7.133, 8.281, 18.879], [9.794, 1.065, 18.728], [5.958, 8.146, 14.178], [0.322, 4.618, 22.33], [9.454, 8.118, 20.856], [-0.17, 8.123, 18.586], [8.7, 8.696, 15.322], [1.646, 4.411, 18.133], [3.24, 0.92, 16.81], [0.549, 10.054, 18.183], [6.872, 9.864, 21.964], [2.122, 6.667, 17.09], [3.09, 2.868, 20.578], [5.618, 9.863, 20.38], [9.452, 4.618, 20.856], [0.323, 1.117, 22.331], [4.638, 6.269, 16.707], [8.339, 9.867, 20.57], [4.329, 1.001, 18.73], [7.982, 3.07, 14.505], [4.202, 8.12, 20.868], [2.519, 9.614, 17.427], [8.019, 8.116, 22.386], [2.764, 4.618, 22.39], [5.328, 0.853, 16.435], [5.576, 4.62, 22.339], [3.843, 8.99, 14.958], [8.017, 4.618, 22.382], [1.614, 9.867, 21.963], [6.84, 3.284, 16.85], [0.322, 8.118, 22.331], [5.171, 10.205, 13.392], [4.392, 8.135, 18.716], [3.347, 4.783, 17.134], [6.178, 1.807, 12.34], [0.194, 2.861, 18.204], [0.365, 6.362, 20.374], [5.837, 8.499, 16.767], [1.616, 6.366, 21.962], [6.871, 6.368, 21.963], [9.61, 4.683, 18.729], [6.981, 1.093, 18.604], [9.813, 3.204, 16.502], [9.453, 1.119, 20.858], [3.087, 9.87, 20.578], [2.763, 1.118, 22.393], [3.088, 6.369, 20.576], [0.362, 2.866, 20.376], [8.019, 1.116, 22.385], [4.203, 1.119, 20.869], [0.34, 7.764, 14.985], [7.199, 7.543, 15.579], [3.601, 8.036, 16.748], [6.053, 9.915, 18.348], [4.204, 4.62, 20.866], [9.907, 6.049, 16.334], [5.86, 2.485, 15.117], [2.322, 1.564, 15.135], [0.364, 9.863, 20.376], [8.335, 2.867, 20.569], [1.616, 2.867, 21.962], [2.762, 8.118, 22.391], [5.996, 6.769, 18.367], [1.657, 1.48, 17.897], [3.438, 11.347, 13.042], [4.964, 9.064, 14.196], [4.146, 2.394, 14.017], [7.297, 0.9, 14.334], [2.452, 3.99, 14.763], [8.346, 1.848, 14.056], [6.421, 5.306, 13.954], [5.72, 4.422, 14.681], [9.371, 1.433, 13.303], [7.628, 5.795, 14.515], [4.599, 4.59, 18.714], [2.968, 2.662, 14.651], [7.374, 6.074, 17.084], [10.044, 8.778, 15.551], [0.339, 5.442, 14.285], [7.642, 0.392, 8.924], [0.065, 6.439, 15.169]]}, "run_times": ["melt and quench of 2 cells with the learned potential PET-MAD, 64 runs (162 atoms): 2,270 to 5,914 s each on 4 vCPUs (AMD EPYC, Intel Xeon).", "r²SCAN relaxation, 128 runs (162 atoms): 100 to 643 s each on 16 vCPUs (AMD EPYC, Intel Xeon).", "HSE06 single point, 4 runs (162 atoms): 391 to 588 s each on 16 vCPUs (AMD EPYC)."]}